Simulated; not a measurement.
{"formula": "LaY2Ag4Sn4", "space_group": "Immm", "property": "Mössbauer parameters", "of": {"nucleus": "119Sn"}, "method": {"name": "r²SCAN", "program": "dft", "known_error": "In our tests its isomer shifts missed 27 measured ones by 0.12 mm/s on average, and its splittings were typically a quarter off, and too large for tin(II)."}, "notes": ["The parameters are for atoms at rest. Velocities are for the γ ray of 23.87 keV. The splitting has the sign of eQVzz, for the excited level's tabulated quadrupole moment Q of −132 mb (Stone, IAEA, INDC(NDS)-0833, 2021). A site's number counts its element's sites in the structure's order.", "The isomer shift is against CaSnO₃ or SnO₂, from the density at the nucleus by a straight line that is fitted to the measured shifts of 27 sites. How well it ranks similar crystals hasn't been tested.", "Spin–orbit coupling is left out, which can move the gradients at and beside Sn. In our tests it moved some heavy elements' by next to nothing, and Bi's in Bi₂Se₃ by over half."], "structure": {"cell": {"a": 4.558, "b": 7.519, "c": 15.343}, "sites": [["La", "2a", 0, 0, 0], ["Y", "4j", 0.5, 0, 0.3718], ["Ag", "8l", 0, 0.305, 0.3293], ["Sn", "4h", 0, 0.1886, 0.5], ["Sn", "4i", 0, 0, 0.2196]], "relaxed_in": "r²SCAN", "starting_structure": "a calculated one from the Open Quantum Materials Database"}, "values": {"sites": {"Sn1": {"isomer_shift_mm_per_s": 1.79, "quadrupole_splitting_mm_per_s": -0.85, "Vzz_1e21_V_per_m2": 9.37, "asymmetry": 0.77, "Vzz_axis": "along b (towards a neighbouring Sn)"}, "Sn2": {"isomer_shift_mm_per_s": 1.72, "quadrupole_splitting_mm_per_s": -1.17, "Vzz_1e21_V_per_m2": 12.9, "asymmetry": 0.78, "Vzz_axis": "along b"}}, "mean_isomer_shift_mm_per_s": 1.76}, "ground_state": {"method": "r²SCAN", "program": "dft", "energy_above_hull_meV_per_atom": 0, "magnetic_order": "none"}, "notes_on_the_results": {"notes": ["By Löwdin's projections, Sn1's valence shell holds 1.37 s and 3.21 p electrons, of which the p orbital along the axis of Vzz holds 0.92 electrons, and the two across it 1.14 each on average; Sn2's valence shell holds 1.47 s and 3.44 p electrons, of which the p orbital along the axis of Vzz holds 1.08 electrons, and the two across it 1.18 each on average. These counts move charge from anions to cations, so they compare only between sites with like neighbours, and to about 0.03 electron. In our tests such counts followed large changes of a gradient, but not always those of about 10%. In a few test crystals an s electron was worth about +3.6 mm/s of shift, and a p electron −0.4."]}, "run_times": {"this_property": ["r²SCAN single point with electric field gradients, 2 runs (11 atoms): 12 s (432 k-points) and 17 s (960 k-points) on 16 vCPUs (AMD EPYC).", "r²SCAN single point (11 atoms, 432 k-points): 12 s on 16 vCPUs (AMD EPYC).", "Together these used 11 vCPU-minutes."]}}